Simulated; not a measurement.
{"formula": "SrTiO3", "space_group": "P4mm", "property": "point defect", "of": {"defect": "Ti on Sr's site"}, "method": {"name": "HSE06 supercell at one k-point, with the atoms held where r²SCAN left them after a search in PBEsol, and corrected for its size", "program": "VASP 6.6.1, with our DFT code for the band gap and the permittivities, and pydefect 0.10.1 for the correction", "known_error": "This sort of defect wasn't checked systematically, but donors' levels deeper than 0.1 eV were 0.3 eV from measured ones on average, and anion vacancies' 0.5 eV."}, "notes": ["Where Ti has a partly filled d or f shell, its levels are less sure, since its structures and spins come from semilocal functionals, and a hybrid too can misplace such a shell.", "Only the nearest neighbours are listed, so longer bonds may be left out.", "In such a compound of Ti, HSE06's gap may be too wide as well as too narrow, and the levels' depths err with it.", "The remaining notes are on the crystal's structure and ground state.", "The gap in r²SCAN is typically 20 to 30% too narrow, by our tests."], "caution": "Some of these results are doubtful; see the notes after them.", "structure": {"cell": {"a": 3.904, "c": 3.922}, "sites": [["Sr", "1a", 0, 0, 0], ["Ti", "1b", 0.5, 0.5, 0.4965], ["O", "1b", 0.5, 0.5, 0.0161], ["O", "2c", 0.5, 0, 0.516]], "relaxed_in": "r²SCAN", "starting_structure": "a calculated one from the Open Quantum Materials Database"}, "values": {"host_band_gap_eV": 3.36, "stable_charges": [2, 1, 0], "further_charges_may_be_stable": true, "transition_levels": [{"charges": "+2/+1", "above_valence_band_eV": 2.49, "below_conduction_band_eV": 0.87}, {"charges": "+1/0", "above_valence_band_eV": null, "below_conduction_band_eV": null}]}, "ground_state": {"method": "r²SCAN", "program": "our DFT code", "energy_above_hull_meV_per_atom": 0, "magnetic_order": "none"}, "notes_on_the_results": {"notes": ["By its imaginary polar vibration the perfect crystal would distort at 0 K, and these numbers are for the undistorted form.", "Charges from +2 to 0 were calculated, in a supercell of 60 atoms whose images lie 9.6 Å apart. There, at one mean-value k-point, away from Γ, VASP relaxed twelve defect structures with PBEsol, and then, with r²SCAN, the best at each charge that the defect held. A relaxation stops, often at its first step in the second functional, once it is predicted to gain under 4 meV more in the first or 8 meV in the second, and that gain is counted. One that runs out of steps may have up to 50 meV left. The size correction (after Kumagai and Oba) uses a static permittivity taken as 109 to over 200 by axis. In our DFT code's perturbation theory with r²SCAN a polar vibration is imaginary, at 51i cm⁻¹, so the crystal has no static permittivity of its own, and that vibration is taken as real and very soft.", "VASP then ran HSE06 on three of the defect's structures and on the perfect cell, with the atoms held. Those are the states that were stable in r²SCAN or might become so, with any other spin that lay lowest in PBEsol but that neither of the two could hold, and the hybrid hasn't tested any other charge. The valence-band top is the perfect cell's highest level, moved by r²SCAN's step from its k-point to the true top, and the gap of 3.4 eV is HSE06's by our DFT code.", "As the Fermi level rises through the gap, the defect's charge goes from +2 to +1, then 0. (+2/+1) lies 2.49 eV above the valence-band top and 0.87 eV below the conduction-band bottom. (+1/0) isn't settled: at a charge of 0, a further electron may well be held like the one before it, but this method can't show by how much. It isn't known whether the defect can turn negative.", "Counting from the valence-band top, the study from r²SCAN's energies, in the same gap, has (+2/+1) at 2.60 eV; (+1/0) not settled. That study's energy at a charge of +1 isn't plain r²SCAN's, whose self-interaction tends to spread a carrier. The trapped electron's energy is taken from its orbital, as calculated in the same structure without that carrier.", "At a charge of +2, it has 6 O at 1.91 to 2.90 Å, where Sr had 12 O at 2.72 to 2.81 Å (of which 6 O are now 3.01 to 3.67 Å away), and lies 1.0 Å off the site, and one O atom has moved 0.7 Å towards the defect's site. At a charge of +1, with one unpaired electron and 95% of the atoms' spin on one Ti, it has 6 O at 1.99 to 2.52 Å, where Sr had 12 O at 2.72 to 2.81 Å (of which 6 O are now 3.20 to 3.62 Å away), and lies 0.9 Å off the site.", "With self-interaction taken out, the study in r²SCAN traps an electron 0.76 eV from the conduction-band bottom, at a charge of +1. Methods can differ by half an eV or more on such a carrier, even on one structure."]}, "run_times": {"this_property": ["Our DFT code, r²SCAN single point, 2 runs (5 atoms): 5 s (128 k-points) and 13 s (588 k-points) on 4 vCPUs.", "Our DFT code, HSE06 single point with band energies (5 atoms, 128 k-points, bands at 2 k-points): 11 s on 16 vCPUs (AMD EPYC).", "Our DFT code, r²SCAN single point with band energies (5 atoms, 384 k-points, bands at 4 k-points): 6 s on 4 vCPUs (AMD EPYC).", "Our DFT code, r²SCAN DFPT Γ-point phonons, permittivity and Born charges with their ground state (5 atoms, 250 k-points, further k-points of its own for the field's response): 21 s on 4 vCPUs (AMD EPYC).", "pydefect, finite-size charge corrections, 17 runs: 2 to 5 s each on 4 vCPUs (AMD EPYC), summing to 48 s.", "Its runs, timed or not, include those on the perfect crystal, and the semilocal search for the defect's structures."]}}